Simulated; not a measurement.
{"formula": "TlCuTiSe3", "space_group": "P2_1/m", "property": "orbital make-up of the electronic states", "method": {"name": "r²SCAN, with Löwdin's projections of the states", "program": "our DFT code", "known_error": "In our tests on 61 crystals, our DFT code and VASP agreed within 0.05 eV on a centre and 1 point on a share nine times in ten, but another choice of orbitals often changes a share by 10 to 60% of itself, and typically moves a centre by 0.1 eV, or by 0.3 for an early metal's d and 0.7 for a metal's p."}, "notes": ["Our DFT code projects the states on free atoms' orbitals, made orthogonal by Löwdin's method, and our own script averages over energy, so counts and shares are approximate.", "A shell's centre is the mean energy of the middle 80% of its filled states, over all its element's atoms, and its marks are the means around their 10% and 90% points. Its count includes its share of the bonds, so a formally empty shell has one too.", "Energies are from the valence-band top, and states are counted down to −12 eV, or −17 for Tl 6s, Tl 6p, Ti 3d and Se 4p. A shell may have gaps between its marks, so its centre is a mean and needn't be a level. Weight in a distant band can pull a mark far out, and the centre too.", "The shares of the highest filled and the lowest empty state are means over any states that are degenerate with them. Those within 0.3 eV can differ, since a flatter band nearby can outweigh that state.", "The rest of the states lies in shells that aren't named, such as most elements' outer s, or in no orbital, as between the atoms. Most metals' empty p shells aren't projected on, so their neighbours' counts and shares take in part of that weight.", "These states are calculated without spin–orbit coupling, which would split Se 4p and Tl 6p.", "The remaining notes are on the crystal's structure and ground state.", "r²SCAN puts Cu's and Ag's filled d levels too high, so such a compound's gap is typically 0.6 to 1.1 eV too narrow, and can close."], "structure": {"cell": {"a": 8.206, "b": 3.749, "c": 9.846, "beta": 113.18}, "sites": [["Tl", "2e", 0.2332, 0.25, 0.2188], ["Cu", "2e", 0.4228, 0.25, 0.8971], ["Ti", "2e", 0.8014, 0.25, 0.3317], ["Se", "2e", 0.4039, 0.25, 0.6487], ["Se", "2e", 0.7446, 0.25, 0.0641], ["Se", "2e", 0.9588, 0.25, 0.6246]], "relaxed_in": "r²SCAN", "starting_structure": "a calculated one, made by putting other elements into a structure from the Materials Project or the Crystallography Open Database and relaxing it with the learned potential PET-OMat"}, "values": {"filled_shells": {"Tl 6s": {"electrons_per_atom": 1.9, "centre_eV": -5.19, "lower_mark_eV": -6.7, "upper_mark_eV": -2.1}, "Tl 6p": {"electrons_per_atom": 0.9, "centre_eV": null, "lower_mark_eV": null, "upper_mark_eV": -1.5}, "Cu 3d": {"electrons_per_atom": 9.7, "centre_eV": -2.69, "lower_mark_eV": -4.1, "upper_mark_eV": -1.3}, "Ti 3d": {"electrons_per_atom": 2.7, "centre_eV": -2.8, "lower_mark_eV": null, "upper_mark_eV": -1.0}, "Se 4p": {"electrons_per_atom": 4.6, "centre_eV": -3.17, "lower_mark_eV": -5.4, "upper_mark_eV": -1.0}}, "shares_within_0.3_eV_of_the_valence_band_top_percent": {"Se 4p": 52, "Cu 3d": 22, "Ti 3d": 20, "Tl 6s": 3, "Tl 6p": 1, "the rest": 2}, "shares_within_0.3_eV_of_the_conduction_band_bottom_percent": {"Ti 3d": 80, "Se 4p": 11, "Tl 6p": 2, "Cu 3d": 2, "Tl 6s": 1, "the rest": 4}, "shares_of_the_highest_filled_state_percent": {"Se 4p": 50, "Ti 3d": 26, "Cu 3d": 23, "the rest": 1}, "shares_of_the_lowest_empty_state_percent": {"Ti 3d": 83, "Se 4p": 7, "Tl 6p": 3, "Cu 3d": 1, "the rest": 6}}, "ground_state": {"method": "r²SCAN", "program": "our DFT code", "energy_above_hull_meV_per_atom": 7, "magnetic_order": "none"}, "notes_on_the_results": {"notes": ["Part of Tl 6p lies far down, among the s bands, which pull its lower mark down to −13.5 eV, and can pull its centre too, which comes out at −5.45 eV, so neither is given as a value.", "Part of Ti 3d lies far down, among the s bands, which pull its lower mark down to −6.9 eV, so that isn't given as a value."]}, "run_times": {"this_property": ["Our DFT code, r²SCAN single point with density of states (12 atoms, 128 k-points, 720-point k-mesh for the density of states): 28 s on 16 vCPUs (AMD EPYC)."]}}